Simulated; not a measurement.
{"material": "amorphous SiO₂/largely crystalline HfO₂ with an oxide layer of 75% Ti and 25% Ge", "family": "dipole layers between amorphous silica and largely crystalline hafnia", "design": {"dopant": "Ti", "codopant": "Ge", "share": 25}, "added_cations_1e14_per_cm2": {"Ge": 1.81, "Ti": 5.44}, "method": "Learned potentials made this structure. NEP89 quenched the two films, and PET-MAD relaxed them, and then, with every mass set to 25 u, melted the middle of the stack at 5000 K, held it at 3200 K for 4.5 ps, cooled it to 1400 K in 9 ps and then to 100 K, and relaxed it. r²SCAN at 500 eV (PAW, Γ point, dipole correction) then relaxed it for up to 12 steps, towards 0.12 eV/Å. Atoms tagged 0 stayed where the potentials put them, and those tagged 2 moved as one body. The undoped stacks' and crystalline oxides' values were calculated beforehand in the DFT code, with the same PAW files. A threshold shift is the vacuum step of a blank, which is the same stack with a layer of HfO₂, less this stack's.", "check_against_measurements": "This method missed its check: for six elements, differences between mean shifts were 0.32 V off, where 0.25 was allowed and predicting no change gives 0.44. That supports a large change's direction, and not its size. The other quantities are unchecked. No measured shift was compared for Ge. Measured with Ti alone, in other stacks: about +0.25 V for 1 nm of its oxide (Maeng et al., Applied Physics Letters 96, 082905, 2010).", "limits": "There is no silicon channel, gate metal or fixed charge, and the layer was put at the interface by hand. The potentials have no explicit long-range electrostatics. PET-MAD's energies favour large dipoles more than r²SCAN's do, so it probably exaggerates differences between layers. The slab's free faces can set its gap. The melt's height is fixed by an assumed volume for each oxide, which the added thickness mostly repeats.", "note": "This is one small glass. Its step scatters from glass to glass by 0.6 to 1.2 V, depending on the layer, so only the mean of many is a prediction. A state's shares are as the DFT code divides it among the atoms, and another division would give other shares.", "zero_of_the_shifts": "The blank only adds HfO₂ to HfO₂, which should shift nothing, yet its vacuum step lies 0.26 ± 0.05 V from that of the stack with no layer, for an unknown cause. So the zero of these shifts is unsure by about that much, and those from the blank were mostly more negative than the measured ones. This layer's mean shift is negative from the blank and positive from the stack with no layer, so the calculation doesn't show which way it moves a threshold.", "threshold_shift_of_all_cells_V": {"mean": -0.078, "standard_error": 0.054, "cells": 124, "mean_from_the_stack_with_no_layer": 0.187}, "r2SCAN": {"vacuum_step_hafnia_less_silica_eV": -1.75, "slab_gap_eV": 3.504, "highest_filled_state_shares": {"O": 0.95, "Si": 0.0, "Hf": 0.04, "Ti": 0.0, "Ge": 0.0}, "lowest_empty_state_shares": {"O": 0.21, "Si": 0.01, "Hf": 0.02, "Ti": 0.76, "Ge": 0.0}, "threshold_shift_V": 0.157, "largest_force_left_eV_per_angstrom": 0.113, "dopants": {"Ge": {"effective_coordination_number": 3.97, "oxygen_bond_angstrom": 1.747, "share_of_its_oxygens_on_Si": 0.0, "share_of_its_oxygens_on_Hf": 0.5}, "Ti": {"effective_coordination_number": 4.54, "oxygen_bond_angstrom": 1.881, "share_of_its_oxygens_on_Si": 0.29, "share_of_its_oxygens_on_Hf": 0.5}}, "Si_O_Si_bridges": 44, "oxygens_on_one_Si": 8, "O_O_bonds": 0}, "structure_from_the_learned_potentials": {"cell_angstrom": [10.5, 10.5, 29.0], "elements": "O O O Si O Si O Si O O O Si Si O Si O Si O O Si O O O Si Si O O O Si Si O Si O Si O Si O Si O Si O O Si O Si O O O O Si O O O O O O O O O O Si O Si O Si O O O O O Si O O O O O Hf O Hf Hf Hf Hf O O O O Hf O O Hf O O Hf O O Hf O O Hf O O O Hf O O O O Hf O Hf Hf O O O Hf O Hf O Hf O Hf O O Hf O O O O O O O O O O Hf Hf O Hf O Hf O O Hf O O Ti O Ti O O O Ge O O O O Ti O O Ge Ti O Ti O O O Ti O", "tags": "000101100101110000010110110111000110101010011011010010101100001101010001111121112211212122222212221121112121221222111212111222212112112122122112111111111111111111111111", "positions_angstrom": [[5.747, 2.725, 7.718], [1.735, 3.892, 5.75], [0.318, 4.396, 7.896], [6.351, 2.959, 9.211], [6.294, 5.914, 7.578], [4.004, 4.698, 10.607], [0.986, 3.309, 13.026], [0.259, 4.372, 6.269], [9.318, 0.576, 5.488], [8.982, 3.874, 12.469], [5.131, 6.697, 5.483], [10.367, 7.436, 11.971], [1.132, 4.728, 9.295], [2.275, 9.606, 15.956], [8.843, 1.992, 6.148], [10.344, 5.91, 5.866], [7.461, 5.685, 8.68], [9.013, 8.357, 6.128], [1.593, 8.544, 7.852], [7.46, 7.924, 11.09], [6.5, 4.325, 5.528], [5.135, 8.741, 10.24], [3.383, 2.158, 13.264], [5.953, 2.95, 6.129], [1.393, 7.894, 9.358], [6.215, 7.602, 12.094], [3.918, 0.04, 8.715], [0.243, 4.047, 10.474], [0.005, 4.265, 12.084], [4.055, 8.935, 9.072], [9.634, 3.344, 5.658], [9.035, 6.769, 6.33], [1.346, 0.962, 8.52], [4.429, 3.425, 13.31], [4.354, 6.282, 10.612], [6.416, 5.857, 5.949], [0.302, 8.145, 10.554], [2.049, 9.017, 6.37], [6.954, 1.584, 9.837], [10.226, 0.905, 8.551], [7.352, 6.748, 9.929], [4.352, 7.884, 7.821], [3.193, 3.701, 6.478], [1.263, 6.324, 9.154], [4.711, 7.67, 11.454], [0.735, 9.336, 5.512], [2.76, 8.474, 9.958], [5.188, 3.701, 10.082], [9.304, 1.963, 7.717], [8.046, 0.66, 10.707], [8.743, 6.346, 7.903], [9.842, 10.011, 7.824], [2.677, 4.333, 9.719], [4.4, 3.028, 5.565], [8.728, 7.494, 12.046], [3.531, 5.275, 6.959], [1.146, 0.675, 13.886], [3.824, 4.416, 12.196], [7.236, 1.981, 5.813], [2.794, 10.474, 6.477], [9.833, 9.723, 6.224], [7.792, 6.409, 5.375], [1.84, 2.159, 13.826], [8.027, 1.317, 12.197], [3.943, 6.858, 6.585], [9.544, 0.861, 10.032], [7.516, 4.09, 8.998], [0.327, 5.881, 12.209], [2.828, 7.73, 5.772], [3.059, 2.506, 7.6], [2.815, 0.906, 7.83], [7.716, 9.525, 10.704], [2.196, 0.124, 19.723], [4.378, 7.23, 17.74], [2.331, 7.894, 19.835], [0.508, 7.902, 17.966], [0.544, 5.537, 23.195], [4.981, 1.374, 15.843], [9.482, 3.977, 18.367], [0.519, 1.263, 19.511], [2.295, 8.202, 22.09], [7.543, 5.538, 23.195], [9.929, 1.525, 15.929], [7.599, 7.958, 17.962], [7.544, 6.79, 21.611], [7.406, 1.43, 14.819], [9.293, 8.201, 22.093], [9.26, 2.697, 19.988], [7.541, 4.066, 21.807], [5.79, 2.95, 22.097], [0.542, 9.316, 21.807], [9.292, 4.39, 23.622], [7.544, 0.285, 23.201], [7.541, 1.539, 21.619], [6.05, 0.067, 19.284], [0.543, 0.284, 23.201], [5.798, 9.638, 23.622], [2.293, 4.388, 23.625], [2.162, 9.222, 18.179], [2.253, 2.7, 20.038], [7.546, 9.319, 21.804], [5.764, 7.931, 19.888], [7.594, 6.519, 19.437], [8.079, 3.863, 15.011], [5.788, 1.582, 23.574], [9.902, 9.29, 15.793], [2.291, 6.83, 23.563], [0.635, 6.569, 19.483], [5.793, 6.833, 23.565], [4.042, 5.538, 23.193], [4.369, 5.855, 16.089], [4.04, 4.064, 21.805], [9.291, 9.636, 23.625], [9.294, 1.58, 23.574], [3.608, 8.871, 14.485], [9.336, 7.956, 19.89], [5.771, 8.979, 17.952], [2.29, 1.578, 23.576], [9.317, 9.137, 18.085], [5.79, 4.392, 23.619], [4.122, 1.107, 19.513], [2.496, 5.317, 19.66], [5.262, 9.056, 15.902], [2.291, 2.947, 22.1], [0.543, 6.789, 21.61], [4.043, 6.79, 21.61], [2.295, 9.636, 23.62], [5.953, 5.378, 19.451], [9.295, 6.831, 23.567], [9.181, 0.167, 19.44], [0.684, 5.082, 18.047], [0.543, 1.538, 21.618], [3.488, 4.465, 17.264], [3.303, 7.032, 15.062], [9.291, 2.95, 22.099], [4.28, 6.377, 19.575], [4.04, 1.539, 21.618], [5.796, 8.202, 22.091], [9.308, 5.398, 19.789], [4.045, 0.285, 23.2], [4.048, 9.318, 21.807], [0.61, 2.695, 18.128], [7.461, 1.459, 19.512], [0.543, 4.064, 21.808], [5.999, 3.135, 13.014], [3.792, 2.576, 16.178], [8.206, 5.318, 17.497], [9.102, 8.301, 14.375], [0.587, 10.478, 17.775], [8.891, 6.664, 15.084], [7.683, 10.402, 17.12], [7.853, 5.415, 15.746], [6.24, 6.027, 15.679], [5.746, 2.481, 19.967], [3.677, 8.092, 12.608], [3.436, 2.166, 17.972], [2.18, 3.844, 18.512], [2.083, 2.339, 15.46], [7.991, 2.498, 17.738], [8.257, 1.42, 16.346], [7.752, 2.787, 13.355], [4.304, 4.036, 14.847], [6.166, 10.357, 14.849], [4.951, 10.204, 13.652], [4.014, 9.947, 18.204], [7.597, 9.245, 14.27], [0.662, 0.152, 15.632], [0.169, 8.312, 13.299]]}, "structure_after_r2SCAN": {"cell_angstrom": [10.5, 10.5, 29.0], "elements": "O O O Si O Si O Si O O O Si Si O Si O Si O O Si O O O Si Si O O O Si Si O Si O Si O Si O Si O Si O O Si O Si O O O O Si O O O O O O O O O O Si O Si O Si O O O O O Si O O O O O Hf O Hf Hf Hf Hf O O O O Hf O O Hf O O Hf O O Hf O O Hf O O O Hf O O O O Hf O Hf Hf O O O Hf O Hf O Hf O Hf O O Hf O O O O O O O O O O Hf Hf O Hf O Hf O O Hf O O Ti O Ti O O O Ge O O O O Ti O O Ge Ti O Ti O O O Ti O", "tags": "000101100101110000010110110111000110101010011011010010101100001101010001111121112211212122222212221121112121221222111212111222212112112122122112111111111111111111111111", "positions_angstrom": [[5.747, 2.725, 7.718], [1.735, 3.892, 5.75], [0.318, 4.396, 7.896], [6.38, 2.933, 9.192], [6.294, 5.914, 7.578], [4.045, 4.68, 10.488], [0.989, 3.301, 12.931], [0.259, 4.372, 6.269], [9.318, 0.576, 5.488], [8.981, 3.86, 12.301], [5.131, 6.697, 5.483], [10.423, 7.416, 11.883], [1.176, 4.716, 9.249], [2.323, 9.49, 15.651], [8.843, 1.992, 6.148], [10.344, 5.91, 5.866], [7.461, 5.685, 8.68], [9.013, 8.357, 6.128], [1.593, 8.544, 7.852], [7.493, 7.914, 11.061], [6.5, 4.325, 5.528], [5.188, 8.728, 10.176], [3.402, 2.136, 12.987], [5.953, 2.95, 6.129], [1.429, 7.881, 9.33], [6.241, 7.558, 12.038], [3.918, 0.04, 8.715], [0.301, 4.0, 10.404], [0.019, 4.243, 11.986], [4.069, 8.943, 9.05], [9.634, 3.344, 5.658], [9.035, 6.769, 6.33], [1.346, 0.962, 8.52], [4.461, 3.382, 13.076], [4.474, 6.239, 10.414], [6.416, 5.857, 5.949], [0.292, 8.137, 10.469], [2.049, 9.017, 6.37], [6.988, 1.545, 9.777], [10.226, 0.905, 8.551], [7.397, 6.728, 9.931], [4.352, 7.884, 7.821], [3.193, 3.701, 6.478], [1.326, 6.309, 9.142], [4.772, 7.594, 11.316], [0.735, 9.336, 5.512], [2.788, 8.464, 9.943], [5.197, 3.619, 10.06], [9.304, 1.963, 7.717], [8.067, 0.619, 10.643], [8.743, 6.346, 7.903], [9.842, 10.011, 7.824], [2.72, 4.305, 9.624], [4.4, 3.028, 5.565], [8.777, 7.517, 12.023], [3.531, 5.275, 6.959], [1.225, 0.627, 13.644], [3.84, 4.484, 12.086], [7.236, 1.981, 5.813], [2.794, 10.474, 6.477], [9.833, 9.723, 6.224], [7.792, 6.409, 5.375], [1.884, 2.12, 13.62], [8.066, 1.242, 12.131], [3.943, 6.858, 6.585], [9.575, 0.84, 10.03], [7.516, 4.09, 8.998], [0.335, 5.857, 12.112], [2.828, 7.73, 5.772], [3.059, 2.506, 7.6], [2.815, 0.906, 7.83], [7.74, 9.493, 10.637], [2.332, -0.04, 19.38], [4.477, 7.118, 17.422], [2.476, 7.718, 19.477], [0.64, 7.78, 17.634], [0.686, 5.326, 22.828], [5.014, 1.227, 15.518], [9.604, 3.828, 18.046], [0.655, 1.115, 19.157], [2.436, 7.99, 21.724], [7.684, 5.326, 22.828], [9.978, 1.412, 15.6], [7.711, 7.841, 17.619], [7.686, 6.579, 21.245], [7.399, 1.369, 14.599], [9.435, 7.99, 21.727], [9.404, 2.505, 19.628], [7.683, 3.855, 21.441], [5.932, 2.739, 21.73], [0.684, 9.105, 21.441], [9.433, 4.178, 23.256], [7.686, 0.074, 22.834], [7.683, 1.328, 21.253], [6.141, -0.161, 19.037], [0.685, 0.073, 22.835], [5.939, 9.427, 23.256], [2.435, 4.176, 23.258], [2.294, 9.085, 17.856], [2.354, 2.521, 19.688], [7.687, 9.107, 21.437], [5.88, 7.721, 19.538], [7.713, 6.344, 19.073], [8.125, 3.763, 14.826], [5.93, 1.371, 23.207], [9.915, 9.188, 15.576], [2.433, 6.619, 23.196], [0.751, 6.415, 19.126], [5.934, 6.621, 23.198], [4.183, 5.326, 22.826], [4.446, 5.749, 15.792], [4.181, 3.853, 21.438], [9.433, 9.425, 23.259], [9.436, 1.369, 23.207], [3.653, 8.754, 14.244], [9.462, 7.757, 19.531], [5.858, 8.802, 17.653], [2.432, 1.366, 23.209], [9.437, 8.986, 17.771], [5.932, 4.18, 23.252], [4.275, 0.936, 19.17], [2.578, 5.144, 19.379], [5.33, 8.95, 15.574], [2.432, 2.736, 21.733], [0.684, 6.578, 21.243], [4.185, 6.579, 21.243], [2.437, 9.424, 23.254], [6.07, 5.198, 19.072], [9.437, 6.619, 23.2], [9.344, -0.022, 19.155], [0.802, 4.952, 17.697], [0.684, 1.326, 21.251], [3.646, 4.393, 17.049], [3.331, 6.923, 14.837], [9.433, 2.738, 21.732], [4.385, 6.167, 19.214], [4.182, 1.327, 21.251], [5.937, 7.99, 21.724], [9.434, 5.216, 19.469], [4.187, 0.073, 22.834], [4.189, 9.106, 21.44], [0.736, 2.56, 17.778], [7.598, 1.219, 19.126], [0.685, 3.853, 21.441], [6.02, 3.079, 12.771], [3.897, 2.479, 15.912], [8.317, 5.225, 17.214], [9.111, 8.225, 14.14], [0.708, 10.36, 17.436], [8.972, 6.57, 14.823], [7.779, 10.388, 16.979], [7.919, 5.347, 15.488], [6.318, 5.97, 15.378], [5.898, 2.28, 19.594], [3.665, 7.936, 12.414], [3.569, 2.063, 17.674], [2.285, 3.704, 18.201], [2.172, 2.296, 15.238], [8.075, 2.427, 17.438], [8.32, 1.337, 16.064], [7.768, 2.756, 13.176], [4.385, 3.944, 14.624], [6.157, 10.296, 14.528], [4.956, 10.109, 13.324], [4.136, 9.844, 17.811], [7.647, 9.219, 14.03], [0.701, 0.019, 15.352], [0.274, 8.296, 13.188]]}, "run_times": ["melt and quench of 2 cells with the learned potential PET-MAD, 64 runs (168 atoms): 2,078 to 5,121 s each on 4 vCPUs (AMD EPYC, Intel Xeon).", "r²SCAN relaxation, 128 runs (168 atoms): 101 to 669 s each on 16 vCPUs (AMD EPYC, Intel Xeon).", "HSE06 single point, 4 runs (168 atoms): 376 to 597 s each on 16 vCPUs (AMD EPYC)."]}